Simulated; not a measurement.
{"formula": "CoRh3", "space_group": "Imm2", "property": "band gap", "method": {"name": "HSE06, without phonons or spin–orbit coupling", "program": "dft", "known_error": "In our tests HSE06 closed several narrow gaps, of up to 0.3 eV, and an optical one of 0.75 eV. A zero can also be false where the real crystal has a lower symmetry."}, "notes": ["The remaining notes are on the crystal's structure and ground state.", "r²SCAN puts the magnetic metals Cr, Fe and Co too low in energy beside many of their compounds, so one that has been made can seem unstable, most of all where that element is among its competing phases.", "r²SCAN can give a metal moments that are too large, or that the real one lacks, and can choose the wrong order."], "caution": "The crystal's structure or ground state is in some doubt; see the notes after the results.", "values": {"band_gap_eV": 0.0}, "structure": {"cell": {"a": 2.676, "b": 8.515, "c": 4.646}, "sites": [["Co", "2a", 0, 0, 0], ["Rh", "2b", 0, 0.5, 0.0044], ["Rh", "4d", 0, 0.2526, 0.6728]], "relaxed_in": "r²SCAN", "starting_structure": "a calculated one from the Alexandria database"}, "ground_state": {"method": "r²SCAN", "program": "dft", "energy_above_hull_meV_per_atom": 28, "band_gap_eV": 0.0, "magnetic_order": "ferromagnetic"}, "notes_on_the_results": {"notes": ["Neither spin has a gap at the Fermi level in HSE06.", "The remaining notes are on the crystal's structure and ground state.", "Another structure of this formula, one built by analogy with a form of FeRh₃, in space group P6_3/mmc, lies 12 meV per atom below the crystal."]}, "run_times": {"this_property": ["HSE06 single point with band energies (4 atoms, 360 k-points, bands at 10 k-points, spin-polarised): 37 s on 16 vCPUs (AMD EPYC).", "HSE06 single point (4 atoms, 360 k-points, spin-polarised): 25 s on 16 vCPUs (AMD EPYC).", "Together these used 17 vCPU-minutes."]}}